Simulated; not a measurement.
{"formula": "Ta7Se12", "space_group": "C2/m", "property": "band gap", "method": {"name": "HSE06, without phonons or spin–orbit coupling", "program": "dft", "known_error": "In our tests HSE06 left no gap in two magnets that are measured to have one of about 1 eV or more."}, "notes": ["The calculation keeps the crystal's symmetry, so it could miss a gap that needs orbitals or charges to order, or atoms to pair.", "Spin–orbit coupling, which is left out, can open a gap in a partly filled 4d or 5d shell.", "An atomic sphere holds only a third to three quarters of a 4d or 5d ion's spin.", "The remaining notes are on the crystal's structure and ground state.", "The magnetic orders were compared without spin–orbit coupling, which is strong on Ta, and can change which is lowest.", "r²SCAN+rVV10 can give a metal moments that are too large, or that the real one lacks, and can choose the wrong order."], "caution": "Some of these results are doubtful; see the notes after them.", "structure": {"cell": {"a": 5.961, "b": 10.325, "c": 13.169, "beta": 98.68}, "sites": [["Ta", "2a", 0, 0, 0], ["Ta", "4i", 0.0838, 0, 0.251], ["Ta", "8j", 0.0839, 0.3334, 0.2516], ["Se", "4i", 0.2065, 0, 0.6214], ["Se", "4i", 0.2979, 0, 0.8788], ["Se", "8j", 0.2096, 0.1692, 0.1213], ["Se", "8j", 0.2073, 0.3335, 0.6214]], "relaxed_in": "r²SCAN+rVV10", "starting_structure": "a guess, made by putting other elements into another crystal's structure, and relaxing or resizing it with learned potentials"}, "values": {"band_gap_eV": 0.0, "sizes_of_the_largest_moments_within_atomic_spheres_μB": {"Ta": 0.69}}, "ground_state": {"method": "r²SCAN+rVV10", "program": "dft", "energy_above_hull_meV_per_atom": 0, "band_gap_eV": 0.0, "band_gap_with_spin_orbit_eV": 0.0, "magnetic_order": "ferromagnetic", "kind_of_order_is_decided_in_this_method": false}, "notes_on_the_results": {"notes": ["Neither spin has a gap at the Fermi level in HSE06.", "HSE06's run for the gap ends with other moments than the ground state's: the net moment per formula unit goes from 0.59 to 0.26 μB.", "The remaining notes are on the crystal's structure and ground state.", "The magnetic order is undecided, since the lowest states are too close to rank with confidence."]}, "run_times": {"this_property": ["HSE06 single point with band energies, 2 runs (19 atoms, 45 k-points, bands at 10 k-points, spin-polarised): 13 to 15 min each on 32 vCPUs (AMD EPYC).", "PBEsol+U single point, 4 runs (19 atoms, 9 k-points, spin-polarised): 14 to 17 s each on 4 vCPUs (AMD EPYC), summing to 61 s.", "PBEsol+U search for the lowest filling of the orbitals (19 atoms, 9 k-points, spin-polarised, light settings): 1.9 min on 4 vCPUs (AMD EPYC).", "Together these used 15 vCPU-hours."]}}